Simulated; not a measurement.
{"formula": "K2U2O7", "space_group": "P2_1/c", "property": "Seebeck coefficient against doping and temperature", "of": {"carriers": "electrons"}, "method": {"name": "Boltzmann equation at a constant relaxation time, on HSE06's bands with spin–orbit coupling, as our own script fitted them to its levels and r²SCAN's", "program": "The DFT code and BoltzTraP2 26.3.1", "known_error": "In our only tests with gaps over 1 eV in r²SCAN, on three oxides and TiCoSb, whose gaps reach 2.2 eV, it fell short of all 14 measured coefficients, typically by a third. Our checks add no k-points between the lines that a note describes, so a value can occasionally be off by several times what they show, above all where many bands cross near an edge, as in a supercell."}, "notes": ["Each mass is that of one parabolic band with as many electrons and the same conductivity or Seebeck coefficient.", "While one sign of carrier conducts, the coefficient depends on how the relaxation time changes with energy, and not on its length. The second set of values has scattering in proportion to the density of states, which in doped crystals missed measurements by more, nearly always falling short, and sometimes had the wrong sign.", "The highest power factor is sought among the dopings of 10¹⁷ to 10²¹ per cm³ that give the coefficient the carriers' own sign, and leave the Fermi level within 0.5 eV of the gap.", "Doping only moves the Fermi level in the static crystal's bands, which is crude at 10²¹ per cm³. Phonon drag and polarons are left out, and whether the crystal can be so doped or so heated isn't calculated.", "The remaining notes are on the crystal's structure and ground state.", "Where empty 5f levels set the gap, that in r²SCAN can be far narrower than a hybrid functional's, and we haven't tested it against measurement.", "With spin–orbit coupling a gap in r²SCAN is usually too narrow, so it needn't be nearer the real one than the gap without."], "caution": "Some of these results are doubtful; see the notes after them.", "structure": {"cell": {"a": 7.02, "b": 8.006, "c": 6.972, "beta": 109.76}, "sites": [["K", "4e", 0.4941, 0.1191, 0.2287], ["U", "4e", 0.0064, 0.6228, 0.7776], ["O", "2a", 0, 0, 0], ["O", "4e", 0.0173, 0.6383, 0.1098], ["O", "4e", 0.2748, 0.1376, 0.8155], ["O", "4e", 0.2876, 0.6202, 0.8713]], "relaxed_in": "r²SCAN", "starting_structure": "a measured one from the Crystallography Open Database"}, "values": {"net_doping_per_cm3": [1e+18, 1e+19, 1e+20, 1e+21], "seebeck_coefficient_microvolt_per_K": {"300 K": [-609, -410, -212, -73], "600 K": [-682, -484, -287, -101], "900 K": [-717, -518, -320, -121]}, "seebeck_coefficient_with_scattering_by_density_of_states_microvolt_per_K": {"300 K": [-603, -404, null, -95], "600 K": [-685, -487, -292, -112], "900 K": [-721, -522, -324, -121]}, "seebeck_coefficient_by_axis_microvolt_per_K": {"best conducting": {"300 K": [null, null, null, -77], "600 K": [-685, -487, -291, -103], "900 K": [-720, -521, -323, -122]}, "second": {"300 K": [-608, -410, -212, -70], "600 K": [-678, -480, -283, -100], "900 K": [-714, -515, -317, -120]}, "third": {"300 K": [null, null, null, null], "600 K": [null, null, null, null], "900 K": [null, null, null, null]}}, "conductivity_over_relaxation_time_1e18_per_ohm_m_s": {"300 K": [null, null, 1.8, 17], "600 K": [0.017, 0.17, 1.7, 18], "900 K": [0.017, 0.17, 1.7, 16]}, "conductivity_over_relaxation_time_by_axis_1e18_per_ohm_m_s": {"best conducting": {"300 K": [null, null, null, 27], "600 K": [0.026, 0.26, 2.6, 29], "900 K": [0.025, 0.25, 2.5, 24]}, "second": {"300 K": [0.027, 0.27, 2.6, 24], "600 K": [0.026, 0.26, 2.6, 26], "900 K": [0.024, 0.24, 2.4, 22]}, "third": {"300 K": [null, null, null, null], "600 K": [null, null, null, null], "900 K": [null, null, null, null]}}, "fermi_level_above_the_conduction_band_bottom_eV": {"300 K": [-0.13, -0.07, 0.0, 0.14], "600 K": [-0.3, -0.18, -0.06, 0.14], "900 K": [-0.49, -0.31, -0.12, 0.11]}, "conductivity_mass_in_electron_masses": {"300 K": [null, null, 1.6, 1.6], "600 K": [1.6, 1.6, 1.6, 1.5], "900 K": [1.7, 1.7, 1.7, 1.8]}, "seebeck_mass_in_electron_masses": {"300 K": [2.4, 2.4, 2.3, 2.5], "600 K": [2.2, 2.1, 2.1, 1.8], "900 K": [1.9, 1.9, 1.9, 1.5]}, "highest_power_factor_over_relaxation_time_1e10_W_per_m_K2_s": {"300 K": null, "600 K": 21, "900 K": 27}, "doping_at_that_power_factor_per_cm3": {"300 K": null, "600 K": 6e+20, "900 K": 5e+20}, "seebeck_coefficient_at_that_power_factor_microvolt_per_K": {"300 K": null, "600 K": -148, "900 K": -179}, "with_a_coefficient_of_at_least_100_microvolt_per_K": {"highest_power_factor_over_relaxation_time_1e10_W_per_m_K2_s": {"300 K": null}, "doping_at_that_power_factor_per_cm3": {"300 K": null}, "seebeck_coefficient_at_that_power_factor_microvolt_per_K": {"300 K": null}}, "gap_of_these_bands_eV": 3.11}, "ground_state": {"method": "r²SCAN", "program": "dft", "energy_above_hull_meV_per_atom": 0, "magnetic_order": "none"}, "notes_on_the_results": {"notes": ["Those differ slightly, which adds to the error of any difference between the runs, and can by itself fail a check.", "The bands are r²SCAN's, corrected by a fit to HSE06's own levels at 48 k-points. Near the edges the fit misses a point that is left out of it by about 9 meV, on average.", "The bands have a gap of 3.11 eV, against a gap of 1.55 eV in r²SCAN with spin–orbit coupling. HSE06 places f bands only roughly, so these results would be unreliable if the narrow f bands of U lay near a band edge, which this calculation doesn't tell.", "Within 0.3 eV of their bottom, the conduction bands have minima at the zone-boundary point k = (0.5, 0, 0) (one valley). Here k is in the reciprocal axes of the conventional cell. Valleys with a barrier of under 15 meV between them count as one. Where two bands cross, the interpolation can make the crossing look like a valley.", "The sums count the calculated bands' states within 1.2 eV of the band edges, with BoltzTraP2's limit on the Fermi function's argument (fd._FD_XMAX) set to 60. For the second set, our script finds the mean squared velocity at each energy in bins of 0.005 meV, on up to eight randomly shifted k-meshes.", "BoltzTraP2 interpolated the bands from 432 k-points that symmetry leaves distinct, and misses further points near the edges by about 1 meV. The crystal's lattice planes lie up to 8.0 Å apart, so each k-point near a band edge was put on a line of 16 across the zone, at right angles to those planes. As a check, the sums were repeated with lines of half as many, and with a Fourier series that is smoother from one line to the next, each time with other random shifts. That changes the given tables of Seebeck coefficients and conductivities by 5% or less, with a coefficient's size taken as at least 86 μV/K and at most 500. Any that it changes by over 5%, or doesn't give, is null, as is an axis's coefficient wherever its conductivity is. So is any mass or power factor that rests on one, or itself changes by over 10%, or whose best doping isn't settled. The values along an axis are null wherever it conducts under 2% as well as the best, since the fit's errors of a few meV can exceed the bands' own dispersion along it.", "The values without an axis are for grains of all orientations side by side. In so low a symmetry the axes are the conductivity's principal ones, which are found anew at each doping and temperature. It can conduct under 5% as well along the third as it does at best, so the coefficient there is of little use.", "The remaining notes are on the crystal's structure and ground state.", "Its volume ends 5% larger than in the measured structure from which it began, which is beyond the usual error.", "The crystal's relaxation began in space group P2_1 with 22 atoms in the primitive cell, and ended within 0.03 Å of the higher symmetry of space group P2_1/c."]}, "run_times": {"this_property": ["r²SCAN+SOC single point with band energies, 5 runs (22 atoms, 36 k-points): from 39 s (bands at 6 k-points) to 2.4 min (bands at 66 k-points) on 16 vCPUs, summing to 7.9 min.", "Gaussian-process model of a hybrid's correction to the bands, 4 runs: 2 to 3 s each on 4 vCPUs (AMD EPYC), summing to 10 s.", "HSE06+SOC single point with band energies, 3 runs (22 atoms, 8 k-points, light settings): from 23 min to 34 min (both of those: bands at 12 k-points) on 32 vCPUs (Intel Xeon), summing to 87 min.", "r²SCAN+SOC single point with band energies, 4 runs (22 atoms, 36 k-points): from 5.8 min to 15 min (both of those: bands at 71 k-points) on 16 vCPUs (Intel Xeon), summing to 44 min.", "BoltzTraP2, band interpolation and Boltzmann transport, 3 runs (22 atoms, 17 bands): from 19 s (218 irreducible k-points) to 24 s (432 irreducible k-points) on 4 vCPUs (Intel Xeon), summing to 65 s.", "BoltzTraP2, band interpolation and search for valleys (22 atoms, 17 bands, 155 irreducible k-points): 3 s on 4 vCPUs (Intel Xeon).", "Together these used 60 vCPU-hours."]}}